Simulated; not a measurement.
{"formula": "Sr2AuN", "space_group": "Cmcm", "property": "Seebeck coefficient against doping and temperature", "of": {"carriers": "electrons"}, "method": {"name": "Boltzmann equation at a constant relaxation time, on r²SCAN's bands with spin–orbit coupling", "program": "The DFT code and BoltzTraP2 26.3.1", "known_error": "In our tests on six undoped semimetals at 300 K, it had the wrong sign in four, and missed the measured coefficients by 9 to 177 μV/K. In later tests with the DFT code on ScAs and WSi₂, whose bands overlap by over 1 eV, it had the right signs, and missed their small coefficients by up to 7 μV/K. In our tests on 18 doped crystals with gaps under 1 eV in r²SCAN, it missed 76 measured coefficients by 24 μV/K in the median, and nine in ten by under 100. Our checks add no k-points between the lines that a note describes, so a value can occasionally be off by several times what they show, above all where many bands cross near an edge, as in a supercell."}, "notes": ["The undoped values hang on the gap, and the coefficient above all on the assumption that electrons and holes have the same relaxation time.", "Each mass is that of one parabolic band with as many electrons and the same conductivity or Seebeck coefficient. Those are of the electrons alone, and count the undoped crystal's own among them.", "While one sign of carrier conducts, the coefficient depends on how the relaxation time changes with energy, and not on its length. The second set of values has scattering in proportion to the density of states, which in doped crystals missed measurements by more, nearly always falling short, and sometimes had the wrong sign.", "Doping only moves the Fermi level in the static crystal's bands, which is crude at 10²¹ per cm³. Phonon drag and polarons are left out, and whether the crystal can be so doped or so heated isn't calculated."], "caution": "Some of these results are doubtful; see the notes after them.", "structure": {"cell": {"a": 3.751, "b": 19.083, "c": 5.252}, "sites": [["Sr", "4c", 0, 0.1003, 0.25], ["Sr", "4c", 0, 0.2854, 0.25], ["Au", "4c", 0, 0.4602, 0.25], ["N", "4c", 0, 0.6921, 0.25]], "relaxed_in": "r²SCAN", "starting_structure": "a measured one from the Crystallography Open Database"}, "values": {"net_doping_per_cm3": [1e+18, 1e+19, 1e+20, 1e+21], "seebeck_coefficient_microvolt_per_K": {"300 K": [-42, -68, -129, -10], "600 K": [-44, -48, -80, -38], "900 K": [-48, -50, -63, -59]}, "seebeck_coefficient_with_scattering_by_density_of_states_microvolt_per_K": {"300 K": [-44, -49, -64, -31], "600 K": [-64, -66, -79, -50], "900 K": [-89, -89, -93, -60]}, "seebeck_coefficient_by_axis_microvolt_per_K": {"a": {"300 K": [-79, -103, -150, -11], "600 K": [-103, -106, -124, -37], "900 K": [-110, -110, -113, -59]}, "b": {"300 K": [-65, -78, -90, -16], "600 K": [-17, -20, -41, -83], "900 K": [-19, -20, -34, -119]}, "c": {"300 K": [6, -22, -102, -10], "600 K": [36, 32, -9, -35], "900 K": [43, 41, 23, -55]}}, "conductivity_over_relaxation_time_1e18_per_ohm_m_s": {"300 K": [5.5, 5.7, 12, 51], "600 K": [15, 15, 17, 51], "900 K": [23, 23, 25, 51]}, "conductivity_over_relaxation_time_by_axis_1e18_per_ohm_m_s": {"a": {"300 K": [8.7, 9.1, 21, 120], "600 K": [25, 26, 32, 110], "900 K": [40, 41, 45, 110]}, "b": {"300 K": [0.91, 0.96, 1.8, 2.5], "600 K": [1.8, 1.8, 2.0, 3.5], "900 K": [2.4, 2.4, 2.5, 4.8]}, "c": {"300 K": [6.9, 7.1, 13, 33], "600 K": [18, 18, 18, 35], "900 K": [26, 26, 26, 37]}}, "undoped_seebeck_coefficient_microvolt_per_K": {"300 K": -39, "600 K": -43, "900 K": -48}, "undoped_seebeck_coefficient_with_scattering_by_density_of_states_microvolt_per_K": {"300 K": -43, "600 K": -64, "900 K": -89}, "undoped_seebeck_coefficient_by_axis_microvolt_per_K": {"a": {"300 K": -76, "600 K": -103, "900 K": -110}, "b": {"300 K": -63, "600 K": -17, "900 K": -18}, "c": {"300 K": 10, "600 K": 37, "900 K": 43}}, "undoped_conductivity_over_relaxation_time_1e18_per_ohm_m_s": {"300 K": 5.5, "600 K": 15, "900 K": 23}, "undoped_conductivity_over_relaxation_time_by_axis_1e18_per_ohm_m_s": {"a": {"300 K": 8.6, "600 K": 25, "900 K": 40}, "b": {"300 K": 0.9, "600 K": 1.8, "900 K": 2.4}, "c": {"300 K": 6.9, "600 K": 18, "900 K": 26}}, "undoped_carriers_of_each_sign_per_cm3": {"300 K": 2.7e+19, "600 K": 1.1e+20, "900 K": 2.3e+20}, "fermi_level_above_the_conduction_band_bottom_eV": {"300 K": [0.01, 0.02, 0.06, 0.25], "600 K": [0.02, 0.02, 0.05, 0.26], "900 K": [0.04, 0.04, 0.06, 0.26]}, "conductivity_mass_in_electron_masses": {"300 K": [0.23, 0.23, 0.26, 0.55], "600 K": [0.33, 0.33, 0.34, 0.55], "900 K": [0.41, 0.41, 0.42, 0.57]}, "seebeck_mass_in_electron_masses": {"300 K": [1.3, 1.3, 1.3, 0.35], "600 K": [1.1, 1.1, 1.1, 0.65], "900 K": [0.97, 0.97, 0.95, 0.75]}, "highest_power_factor_over_relaxation_time_1e10_W_per_m_K2_s": {"300 K": 21, "600 K": 21, "900 K": 21}, "doping_at_that_power_factor_per_cm3": {"300 K": 1e+20, "600 K": 3e+20, "900 K": 6e+20}, "seebeck_coefficient_at_that_power_factor_microvolt_per_K": {"300 K": -117, "600 K": -88, "900 K": -75}, "gap_of_these_bands_eV": 0.0}, "ground_state": {"method": "r²SCAN", "program": "dft", "energy_above_hull_meV_per_atom": 3, "magnetic_order": "none"}, "notes_on_the_results": {"notes": ["The undoped crystal's own electrons and holes change the coefficient by 10 μV/K or more up to 10²⁰ per cm³ at 300 K, up to 10²⁰ at 600 K and up to 10²⁰ at 900 K, and the second set's often at heavier doping and lower temperature too. Those values hang on the gap, and on giving electrons and holes the same relaxation time. r²SCAN can close a real gap.", "The bands have next to no gap or overlap, against an overlap of 0.11 eV without spin–orbit coupling. A narrow gap or an overlap can change much with the method, and these results with it.", "Within 0.3 eV of their bottom, the conduction bands have minima at a point near k = (0.44, 0, 0) (2 valleys), at a point near k = (0.42, 1, 0) (2 valleys, 0.02 eV higher), at a point near k = (0.5, 0.06, 0.22) (2 valleys, 0.04 eV higher) and at a point near k = (0, 1, 0.26) (2 valleys, 0.27 eV higher). Here k is in the reciprocal axes of the conventional cell. Valleys with a barrier of under 15 meV between them count as one. Where two bands cross, the interpolation can make the crossing look like a valley.", "The sums count the calculated bands' states within 1.2 eV of the band edges, with BoltzTraP2's limit on the Fermi function's argument (fd._FD_XMAX) set to 60. For the second set, our script finds the mean squared velocity at each energy in bins of 0.005 meV, on up to eight randomly shifted k-meshes.", "BoltzTraP2 interpolated the bands from 1,843 k-points that symmetry leaves distinct, and misses further points near the edges by about 1 meV. The crystal's lattice planes lie up to 9.5 Å apart, so each k-point near a band edge was put on a line of 16 across the zone, at right angles to those planes. As a check, the sums were repeated with lines of half as many, and with a Fourier series that is smoother from one line to the next, and on a coarser mesh of the interpolated bands, each time with other random shifts. That changes the given tables of Seebeck coefficients and conductivities by 1% or less, with a coefficient's size taken as at least 86 μV/K and at most 500.", "If the real crystal has a gap, even HSE06 may leave it too narrow or closed, since the structure was relaxed without one, which can move the bonds that set it.", "The values without an axis are for grains of all orientations side by side. It can conduct under 5% as well along b as it does at best, so the coefficient there is of little use, and a few carriers of the other sign can set it.", "The highest power factor is sought among the dopings of 10¹⁷ to 10²¹ per cm³ that give the coefficient the carriers' own sign, and leave the Fermi level within 0.5 eV of the gap. At 600 and 900 K its coefficient is under 100 μV/K in size, so the carriers' own conduction of heat would leave a poor thermoelectric.", "The remaining notes are on the crystal's structure and ground state.", "The ground state's bands, in r²SCAN, touch or overlap only slightly, and that functional can close a real gap."]}, "run_times": {"this_property": ["r²SCAN+SOC single point with band energies, 4 runs (8 atoms, 120 k-points): from 22 s (bands at 51 k-points) to 45 s (bands at 270 k-points) on 16 vCPUs (AMD EPYC), summing to 2.5 min.", "r²SCAN+SOC single point with band energies, 5 runs (8 atoms, 120 k-points): from 78 s to 4.7 min (both of those: bands at 233 k-points) on 4 vCPUs (Intel Xeon), summing to 18 min.", "BoltzTraP2, band interpolation and Boltzmann transport, 4 runs (8 atoms, 8 bands): from 33 s to 1.7 min (both of those: 1,843 irreducible k-points) on 4 vCPUs (AMD EPYC), summing to 4.1 min.", "BoltzTraP2, band interpolation and search for valleys (8 atoms, 8 bands, 682 irreducible k-points): 23 s on 4 vCPUs (AMD EPYC).", "Together these used 2.1 vCPU-hours."]}}